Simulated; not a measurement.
{"formula": "BaAgAuGa2", "space_group": "Imm2", "property": "relaxed structure and formation energy", "method": {"name": "r²SCAN", "program": "dft", "known_error": "On alloys and other crystals with few anions or none in our tests, it missed measured formation enthalpies by 0.05 eV per atom and volumes by 1.5% on average. Its competing phases and elements may have used any of our builds. Put on one zero, their energies agreed within 0.13 meV per atom in nine of ten, but about one magnetic run in fifty ended in another state."}, "notes": ["A learned potential took the relaxation's first steps, and DFT finished it. No distortion of lower symmetry was looked for, except any that an order of spins or orbitals brings, so the crystal may be unstable against one.", "The values with spin–orbit coupling rest on a further run, with no atom moved. All the others leave it out.", "The hull is built from a list of measured and predicted phases of these elements, in the same method. Most of those were relaxed by a learned potential and then loosely by DFT, which in a few left the potential's cell as it was.", "In our tests the cohesive energies of 22 transition metals missed by 0.4 eV per atom on average, and a compound carries its elements' errors in proportion.", "The states at the Fermi level are averaged over about 0.1 eV.", "A label such as Ga1 counts that element's sites, in the structure's order.", "The formation energy is relative to bcc Ba, fcc Ag, fcc Au and α-Ga.", "Our list of phases has no other structure of this formula, so none was compared."], "structure": {"cell": {"a": 4.65, "b": 4.634, "c": 10.77}, "sites": [["Ba", "2a", 0, 0, 0], ["Ag", "2b", 0, 0.5, 0.2404], ["Au", "2a", 0, 0, 0.3863], ["Ga", "2a", 0, 0, 0.6294], ["Ga", "2b", 0, 0.5, 0.7544]], "relaxed_in": "r²SCAN", "before_relaxation": {"source": "a calculated one from the Alexandria database", "space_group": "Imm2", "cell": {"a": 4.679, "b": 4.727, "c": 10.851}, "sites": [["Ba", "2a", 0, 0, 0], ["Ag", "2b", 0, 0.5, 0.2394], ["Au", "2a", 0, 0, 0.3843], ["Ga", "2a", 0, 0, 0.6267], ["Ga", "2b", 0, 0.5, 0.7536]]}}, "values": {"formation_energy_eV_per_atom": -0.49, "energy_above_hull_meV_per_atom": 29, "cohesive_energy_eV_per_atom": 3.29, "band_gap_eV": 0.0, "states_at_fermi_level_per_eV_per_atom": 0.34, "unenhanced_sommerfeld_coefficient_mJ_per_K2_per_mol_of_atoms": 0.81, "density_g_per_cm3": 8.32, "volume_Å3_per_atom": 23.21, "magnetic_order": "none", "formation_energy_with_spin_orbit_eV_per_atom": -0.494, "band_gap_with_spin_orbit_eV": 0.0, "states_at_fermi_level_with_spin_orbit_per_eV_per_atom": 0.35, "dimensions_of_bonding": 3, "is_polar": true, "nearest_neighbours_Å": {"Ag–Ga": 2.61, "Au–Ga": 2.62, "Ga–Ga": 2.68, "Ba–Ag": 3.47}, "neighbours": {"Ba": "4 Ag (2 at 3.47 and 2 at 3.64 Å), 4 Au at 3.50 Å and 8 Ga (2 at 3.52, 4 at 3.57 and 2 at 3.59 Å)", "Ag": "6 Ga (2 at 2.61 and 4 at 3.29 Å), 2 Au at 2.80 Å and 4 Ba (2 at 3.47 and 2 at 3.64 Å)", "Au": "3 Ga (1 at 2.62 and 2 at 2.72 Å), 2 Ag at 2.80 Å and 4 Ba at 3.50 Å", "Ga1": "2 Ag at 2.61 Å, 1 Au at 2.62 Å, 2 Ga at 2.68 Å and 4 Ba at 3.57 Å", "Ga2": "2 Ga at 2.68 Å, 2 Au at 2.72 Å, 4 Ag at 3.29 Å and 4 Ba (2 at 3.52 and 2 at 3.59 Å) [distorted cuboctahedron]"}, "lowest_mixture_of_other_formulas": [{"formula": "BaAuGa3", "space_group": "Cmcm", "share_of_atoms": 0.5, "formation_energy_eV_per_atom": -0.594, "structure_is_by_analogy": true}, {"formula": "BaAuGa", "space_group": "P2_13", "share_of_atoms": 0.3, "formation_energy_eV_per_atom": -0.738, "structure_is_from": "OQMD"}, {"formula": "Ag", "share_of_atoms": 0.2}], "energy_above_that_mixture_meV_per_atom": 29}, "notes_on_the_results": {"notes": ["No lower state came from starting with parallel spins."]}, "run_times": {"relaxation_and_ground_state": ["The learned potential PET-MAD, first guess at the structure, which DFT may not use (5 atoms): 17 s on 4 vCPUs (AMD EPYC).", "r²SCAN single point, 5 runs (5 atoms): from 10 s (288 k-points, light settings) to 24 s (864 k-points) on 4 vCPUs (AMD EPYC), summing to 78 s.", "r²SCAN relaxation (5 atoms, 320 k-points, 5 steps): 24 s on 4 vCPUs (AMD EPYC).", "r²SCAN relaxation (5 atoms, 864 k-points, 4 steps): 14 s on 16 vCPUs (AMD EPYC).", "r²SCAN single point with band energies (5 atoms, 432 k-points, bands at 296 k-points): 24 s on 4 vCPUs (AMD EPYC).", "r²SCAN single point with density of states (5 atoms, 147 k-points, 1,176-point k-mesh for the density of states): 24 s on 4 vCPUs (AMD EPYC).", "r²SCAN+SOC single point with density of states (5 atoms, 147 k-points, 1,176-point k-mesh for the density of states): 21 s on 16 vCPUs (AMD EPYC).", "Together these used 20 vCPU-minutes."]}}